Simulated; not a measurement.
{"material": "amorphous Al₃₈Hf₃₇Si₂₅ oxide", "family": "amorphous high-κ oxides", "design": {"base": "Al", "second": "Hf", "second_percent": 37, "third": "Si", "third_percent": 25, "fourth": null, "fourth_percent": 0, "nitrogen": 0}, "nominal_atomic_percent": {"Al": 13.52, "Hf": 13.17, "O": 64.41, "Si": 8.9}, "method": "One cell of this glass, which learned potentials quenched from the melt and DFT then relaxed. One cell's values scatter about the glass's. Springs kept the hot anions from pairing. So fast a quench leaves more disorder than a real glass has, and the composition may really crystallise or unmix. VASP then calculated the cells in r²SCAN+rVV10 at one k-point, without spin. A cell counts as relaxed if no force is over 0.15 eV/Å. A learned potential proposes how the ions follow a strain or a field, and directions in which it slides are pinned. That can leave one cell's modulus a fifth too high. The moduli are Voigt's averages, an upper bound. Neighbours are counted within 1.32 times the cation's usual distance to its three nearest anions, and their means are over the cations. The mean bond length averages each kind of bond's median. The formation energy is from the elements' crystals and molecules, whose runs had their own cutoff and k-meshes, with no correction. The electrons' responses are plain r²SCAN's. The spectrum is of independent electrons on a finer mesh, with the empty bands raised by HSE06's shift. Tauc's line is fitted where α is 30,000 to 200,000 per cm, and no gap is given where it ends well below the cells' lowest transitions. The index is at 633 nm, from ε∞ in a finite field, with that spectrum's dispersion.", "check_against_measurements": {"summary": "Against measurements on dense films and bulk glasses of oxides and oxynitrides, this method's mean error, and its root-mean-square error in a change, were: density 1% low and 5% (45 cases); Young's modulus 18% low and 21% (29 cases); index 1% high and 3% (34 cases); dielectric constant κ 3% low and 37% (76 cases); Tauc gap 13% low and 23% (31 cases, and 1 with no value). Over amorphous materials of all sorts, they were 1% high and 2% for 50 bond lengths, and 1% high and 13% for 53 coordination numbers. No formation energy or thermal conductivity was compared.", "properties": {"density": {"bar": "met", "least_change_taken_as_resolved": "12%"}, "Young's modulus": {"bar": "missed, with an error in a change of 21% (23% among films), against a bar of 11% and 64% for predicting no change", "least_change_taken_as_resolved": "26%"}, "refractive index": {"bar": "missed, with an error in a change of 4.1% among films, against a bar of 3.5% and 19% for predicting no change", "least_change_taken_as_resolved": "7%"}, "dielectric constant κ": {"bar": "missed, with an error in a change of 37% (45% among films), against a bar of 15% and 90% for predicting no change", "least_change_taken_as_resolved": "57%"}, "Tauc gap": {"bar": "missed, with an error in a change of 23%, against a bar of 9% and 39% for predicting no change", "least_change_taken_as_resolved": "26%"}, "mean bond length": {"bar": "missed, with an error in a change of 2.7% among films, against a bar of 2% and 22% for predicting no change", "least_change_taken_as_resolved": "4%"}, "mean coordination number": {"bar": "missed, with an error in a change of 13% (15% among films), against a bar of 10% and 69% for predicting no change", "least_change_taken_as_resolved": "17%"}}}, "atoms_in_the_cell": {"Al": 14, "Hf": 14, "O": 67, "Si": 9}, "density_g_per_cm3": 5.337, "youngs_modulus_gpa": 121.498, "mean_coordination": 4.973, "mean_bond_length_angstrom": 1.917, "formation_energy_ev_per_atom": -3.314, "static_dielectric_constant": 9.607, "refractive_index": 1.773, "tauc_gap_ev": 6.015, "bulk_modulus_gpa": 89.465, "shear_modulus_gpa": 47.696, "electronic_dielectric_constant": 3.08, "hse06_gap_between_levels_at_gamma_ev": 5.625, "failures": [], "structure_from_the_learned_potential": {"cubic_cell_side_angstrom": 10.962, "positions_angstrom": {"Al": [[9.781, 1.619, 5.935], [0.52, 3.399, 7.025], [6.052, 5.199, 3.564], [6.365, 2.712, 1.727], [1.109, 5.131, 9.772], [2.417, 2.435, 9.661], [6.647, 9.662, 5.91], [4.527, 6.665, 10.305], [10.812, 0.373, 2.097], [1.578, 7.776, 5.277], [5.247, 3.446, 9.951], [1.005, 2.579, 1.495], [7.808, 5.098, 5.845], [10.287, 6.724, 4.553]], "Hf": [[9.18, 4.326, 0.204], [6.107, 2.035, 5.135], [9.755, 6.113, 7.889], [3.601, 4.111, 1.36], [4.662, 9.454, 0.558], [2.032, 1.99, 4.579], [7.208, 10.679, 2.487], [7.755, 7.919, 10.886], [7.718, 2.701, 8.053], [10.513, 1.374, 9.424], [3.588, 10.078, 6.209], [0.971, 5.409, 2.386], [4.006, 3.732, 6.846], [9.708, 9.659, 4.251]], "O": [[1.655, 9.122, 9.241], [3.826, 3.116, 8.859], [2.431, 2.539, 0.444], [8.858, 6.446, 0.882], [9.261, 0.027, 2.733], [0.21, 5.076, 7.131], [3.116, 6.152, 2.237], [6.597, 1.662, 3.215], [7.205, 1.097, 0.823], [1.029, 3.389, 9.109], [4.994, 2.693, 0.58], [9.329, 7.792, 3.324], [0.646, 9.941, 2.921], [5.341, 10.14, 2.206], [10.132, 0.022, 5.527], [1.977, 6.442, 8.967], [3.315, 7.715, 0.045], [9.075, 6.281, 5.744], [7.591, 9.802, 4.41], [8.426, 4.408, 7.323], [7.619, 3.812, 1.194], [10.872, 8.297, 5.244], [4.161, 2.669, 5.04], [2.079, 3.673, 2.781], [6.899, 4.123, 4.74], [6.261, 1.986, 9.446], [2.887, 0.432, 3.358], [10.265, 10.659, 8.41], [7.843, 9.153, 1.373], [10.944, 1.159, 0.507], [7.853, 9.707, 7.182], [2.291, 8.148, 6.865], [5.2, 6.412, 4.449], [5.217, 6.782, 8.732], [1.839, 5.043, 0.412], [6.044, 10.272, 10.258], [5.888, 2.917, 6.987], [3.64, 10.373, 8.123], [6.445, 4.405, 8.982], [5.449, 0.051, 5.759], [4.02, 5.706, 6.589], [5.233, 4.037, 2.594], [5.779, 7.664, 0.177], [10.317, 5.452, 9.759], [5.276, 8.397, 6.159], [2.31, 0.508, 5.872], [10.121, 2.252, 7.59], [8.722, 8.975, 9.594], [9.937, 5.506, 3.148], [10.742, 3.867, 1.306], [1.108, 6.308, 4.355], [0.118, 2.664, 5.342], [9.033, 2.868, 9.801], [10.852, 7.722, 7.951], [2.615, 9.019, 4.544], [0.655, 1.651, 2.948], [8.002, 1.821, 6.136], [0.932, 7.266, 1.565], [1.66, 0.895, 9.155], [7.89, 6.55, 9.048], [2.939, 8.965, 2.038], [3.284, 10.626, 10.72], [8.148, 0.537, 9.187], [2.185, 3.144, 6.517], [4.517, 4.996, 10.715], [6.549, 6.105, 6.744], [7.285, 6.188, 2.915]], "Si": [[1.467, 7.82, 8.286], [8.76, 10.074, 8.453], [5.131, 6.743, 5.99], [6.834, 0.698, 10.259], [2.552, 10.454, 9.311], [6.536, 5.94, 8.434], [8.762, 6.503, 2.523], [2.52, 7.458, 1.45], [2.281, 9.937, 3.203]]}}, "structure_relaxed_by_dft": {"cubic_cell_side_angstrom": 10.934, "positions_angstrom": {"Al": [[9.753, 1.631, 5.9], [0.508, 3.403, 7.005], [6.028, 5.189, 3.542], [6.342, 2.692, 1.723], [1.093, 5.125, 9.75], [2.403, 2.439, 9.624], [6.632, 9.641, 5.903], [4.513, 6.641, 10.281], [10.79, 0.353, 2.084], [1.597, 7.743, 5.279], [5.236, 3.421, 9.92], [0.992, 2.561, 1.49], [7.787, 5.092, 5.822], [10.268, 6.711, 4.546]], "Hf": [[9.148, 4.324, 0.201], [6.083, 2.028, 5.125], [9.718, 6.123, 7.863], [3.586, 4.087, 1.35], [4.657, 9.409, 0.574], [2.028, 1.989, 4.57], [7.188, 10.65, 2.499], [7.742, 7.9, 10.852], [7.705, 2.696, 8.028], [10.486, 1.379, 9.39], [3.582, 10.046, 6.198], [0.961, 5.376, 2.396], [3.984, 3.727, 6.818], [9.7, 9.638, 4.251]], "O": [[1.646, 9.111, 9.243], [3.813, 3.114, 8.829], [2.412, 2.531, 0.434], [8.845, 6.427, 0.873], [9.241, 0.017, 2.726], [0.201, 5.083, 7.097], [3.12, 6.13, 2.223], [6.584, 1.659, 3.207], [7.183, 1.085, 0.821], [1.009, 3.386, 9.075], [4.974, 2.663, 0.571], [9.319, 7.78, 3.311], [0.657, 9.907, 2.923], [5.326, 10.097, 2.227], [10.134, 0.037, 5.518], [1.962, 6.43, 8.948], [3.3, 7.692, 0.036], [9.036, 6.298, 5.733], [7.579, 9.772, 4.408], [8.403, 4.409, 7.303], [7.579, 3.802, 1.175], [10.865, 8.276, 5.239], [4.137, 2.679, 5.021], [2.071, 3.653, 2.783], [6.883, 4.117, 4.715], [6.245, 1.962, 9.407], [2.903, 0.434, 3.356], [10.269, 10.642, 8.361], [7.82, 9.129, 1.368], [10.913, 1.158, 0.501], [7.84, 9.668, 7.17], [2.301, 8.146, 6.865], [5.179, 6.402, 4.43], [5.187, 6.759, 8.702], [1.823, 5.025, 0.415], [6.037, 10.218, 10.223], [5.867, 2.935, 6.963], [3.647, 10.358, 8.113], [6.448, 4.386, 8.978], [5.439, 0.057, 5.748], [3.978, 5.706, 6.565], [5.216, 4.014, 2.585], [5.766, 7.624, 0.18], [10.278, 5.441, 9.725], [5.27, 8.382, 6.146], [2.299, 0.498, 5.863], [10.081, 2.258, 7.559], [8.744, 8.95, 9.579], [9.898, 5.484, 3.157], [10.7, 3.852, 1.308], [1.114, 6.284, 4.353], [0.107, 2.688, 5.312], [9.008, 2.87, 9.768], [10.817, 7.733, 7.93], [2.628, 8.985, 4.536], [0.657, 1.629, 2.942], [7.973, 1.807, 6.112], [0.918, 7.239, 1.577], [1.66, 0.898, 9.13], [7.863, 6.548, 9.015], [2.938, 8.937, 2.03], [3.285, 10.599, 10.715], [8.154, 0.529, 9.172], [2.168, 3.107, 6.524], [4.502, 4.969, 10.679], [6.516, 6.075, 6.721], [7.253, 6.187, 2.891]], "Si": [[1.459, 7.818, 8.277], [8.772, 10.039, 8.426], [5.103, 6.732, 5.972], [6.827, 0.678, 10.227], [2.556, 10.436, 9.3], [6.511, 5.92, 8.411], [8.737, 6.495, 2.516], [2.506, 7.434, 1.442], [2.293, 9.909, 3.201]]}}, "run_times": ["melt and quench on the learned potential PET-MAD-S 1.6 (with VASP's single points, to correct its pressure), 6 runs (96 to 104 atoms): 4,236 to 12,791 s each on 4 vCPUs (AMD EPYC, Intel Xeon).", "r²SCAN+rVV10 relaxation in VASP, 6 runs (96 to 104 atoms): 194 to 612 s each on 16 vCPUs (AMD EPYC, Intel Xeon).", "r²SCAN response to a field in VASP, 4 runs (101 to 104 atoms): 1,368 to 1,709 s each on 16 vCPUs (AMD EPYC).", "r²SCAN+rVV10 force constants in VASP, 4 runs (101 to 104 atoms): 686 to 754 s each on 16 vCPUs (AMD EPYC).", "r²SCAN+rVV10 elastic constants in VASP, 6 runs (96 to 104 atoms): 592 to 1,403 s each on 16 vCPUs (AMD EPYC, Intel Xeon).", "HSE06 levels in VASP, 4 runs (101 to 104 atoms): 127 to 223 s each on 16 vCPUs (AMD EPYC, Intel Xeon).", "r²SCAN optical spectrum in VASP, 4 runs (101 to 104 atoms): 359 to 727 s each on 16 vCPUs (AMD EPYC, Intel Xeon)."]}